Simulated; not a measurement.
{"formula": "NiIrTeO6", "space_group": "P-31c", "property": "Bader charges", "method": {"name": "r²SCAN+U (U = 2.4 eV on Ni), with Bader's analysis of the density", "program": "our DFT code", "known_error": "In our tests on over 100 crystals, our DFT code's and VASP's mean charges of an element differed by 0.01 e in the median, and by about 0.3 e at most, in perchlorates, where our DFT code's match a calculation with all the electrons."}, "notes": ["A Bader charge is not an oxidation state: in a salt it's usually smaller, and in an alloy it also counts how the atoms share the space.", "Our own script averages the atoms' charges, and gives any maximum of the density on a bond between two like atoms of a non-metal or metalloid to those atoms.", "Electrons between the atoms, as in an electride, count as an atom's unless the density has a maximum there.", "The values leave out spin–orbit coupling.", "The remaining notes are on the crystal's structure and ground state.", "The magnetic orders were compared without spin–orbit coupling, which is strong on Ir, and can change which is lowest.", "r²SCAN+U can choose the wrong magnetic order, or give one to a crystal that really has none."], "caution": "The crystal's structure or ground state is in some doubt; see the notes after the results.", "values": {"mean_charges_e": {"Ni": 1.43, "Ir": 1.82, "Te": 3.28, "O": -1.09}, "mean_basin_volumes_Å3": {"Ni": 9.4, "Ir": 12.1, "Te": 9.0, "O": 11.5}}, "structure": {"cell": {"a": 5.147, "c": 8.687}, "sites": [["Ni", "2b", 0, 0, 0], ["Ir", "2c", "1/3", "2/3", 0.25], ["Te", "2d", "2/3", "1/3", 0.25], ["O", "12i", 0.0052, 0.349, 0.6311]], "relaxed_in": "r²SCAN+U (U = 2.4 eV on Ni)", "starting_structure": "a calculated one from the Alexandria database"}, "ground_state": {"method": "r²SCAN+U", "program": "our DFT code", "energy_above_hull_meV_per_atom": 91, "magnetic_order": "ferrimagnetic", "kind_of_order_is_decided_in_this_method": false}, "notes_on_the_results": {"notes": ["The remaining notes are on the crystal's structure and ground state.", "The magnetic order is undecided, since the lowest states are too close to rank with confidence.", "The Ir ions lie on a symmetry axis and, by a rough count from the net moment, may have their d level partly filled. Uniform strains that split it led to no clearly lower state, but no run started from a Jahn–Teller distortion that alternates from ion to ion. So r²SCAN+U could have missed a gap that needs such a distortion, or an order of the orbitals or charges.", "The crystal comes out as a metal with its U, which suits insulators: a U favours moments, and an order of charges or orbitals that would open a gap can be missed.", "Spin–orbit coupling takes the ground state's density of states at the Fermi level from 0.31 to 0.41 per eV per atom."]}, "run_times": {"this_property": ["Our DFT code, r²SCAN+U single point with Bader charges (18 atoms, 600 k-points, spin-polarised): 57 s on 16 vCPUs (AMD EPYC)."]}}